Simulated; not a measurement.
{"formula": "Co5B2P", "space_group": "I4/mcm", "property": "pair of antisites", "of": {"defect": "B and Co on each other's sites", "charge": 0}, "method": {"name": "r²SCAN supercell, relaxed in a fixed cell", "program": "dft", "known_error": "It wasn't checked against measurement; in our tests larger cells changed it by up to 0.52 eV, and may change it by more where the two atoms aren't neighbours or leave their sites."}, "notes": ["Two nearby atoms of unlike elements, from among B and Co, were exchanged in a ferromagnetic supercell of 80 atoms that repeats every 9.9 Å, and all atoms were relaxed in the fixed cell.", "An element's sites are numbered in the order in which the structure lists them.", "The remaining notes are on the crystal's structure and ground state.", "r²SCAN puts the magnetic metals Cr, Fe and Co too low in energy beside many of their compounds, so one that has been made can seem unstable, most of all where that element is among its competing phases.", "r²SCAN can give a metal moments that are too large, or that the real one lacks, and can choose the wrong order."], "structure": {"cell": {"a": 5.439, "c": 9.88}, "sites": [["Co", "4c", 0, 0, 0], ["Co", "16l", 0.1649, 0.6649, 0.1396], ["B", "8h", 0.3776, 0.8776, 0], ["P", "4a", 0, 0, 0.25]], "relaxed_in": "r²SCAN", "starting_structure": "a calculated one from the Materials Project"}, "values": {"energy_to_exchange_two_nearby_atoms_eV": 2.8}, "ground_state": {"method": "r²SCAN", "program": "dft", "energy_above_hull_meV_per_atom": 62, "magnetic_order": "ferromagnetic"}, "notes_on_the_results": {"notes": ["The cheapest pair that stays exchanged is B–Co1 (2.16 Å), whose exchange takes 2.80 eV.", "The mean distance to the atoms that were nearest to each site goes from 2.05 to 2.33 Å with Co on B's site (4 Co and 1 B, which end at 2.09 to 2.51 Å) and from 2.16 to 1.99 Å with B on Co1's site (1 Co and 3 B, which end at 1.83 to 2.07 Å). The distances that shorten by 0.4 Å or more, to under 3.6 Å, are 1 B–Co from 3.05 to 2.42 Å, 1 B–Co from 3.05 to 2.59 Å and 4 Co–Co from 4.11 to 3.49 Å.", "The exchanged atoms' moments: Co +1.3 μB, against +1.3 on its own site. Each is counted in a sphere whose size follows the atom's shortest bond, so part of a change can come from that. It changes the crystal's net moment by −2.97 μB.", "A learned potential (PET-OMat) gave DFT its first guesses. It finds the crystal itself ready to distort, which may be its own error, so it didn't look for other minima, and one may be lower. Also relaxed: B–Co2 (3.78 Å), 0.73 eV higher; B–Co2 (4.10 Å), 0.79 eV higher; B–Co2 (3.58 Å), 1.00 eV higher. Part of that comparison is only on the relaxation's coarser k-points. B–Co2 (2.14 Å) and B–Co2 (2.10 Å) don't count, since on relaxing one of the two atoms goes back to its own site. But the exchange of B–Co2 (2.14 Å) then leaves another defect, with an atom of B 1.5 Å from the nearest B site. That takes only about 2.5 eV, on the relaxation's k-points and with no further check, so the crystal may disorder more easily than its swap suggests."]}, "run_times": {"this_property": ["The learned potential PET-OMat, relaxations of a supercell with an antisite pair, 2 runs (80 atoms, 3 defect positions): 38 to 93 s each on 16 vCPUs (Intel Xeon).", "r²SCAN relaxation in a fixed cell, 8 runs (80 atoms, 3×3×3 k-mesh, spin-polarised): from 6.5 min (6 steps) to 27 min (24 steps) on 16 vCPUs (Intel Xeon), summing to 1.7 h.", "r²SCAN single point, 10 runs (spin-polarised): from 65 s (80 atoms, 3×3×3 k-mesh) to 19 min (80 atoms, 192 k-points) on 16 vCPUs, summing to 79 min.", "r²SCAN single point (16 atoms, 135 k-points, spin-polarised): 28 s on 4 vCPUs (Intel Xeon).", "Together these used 49 vCPU-hours.", "Its runs, timed or not, include those on the perfect crystal."]}}